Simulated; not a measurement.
{"series": "Au through openings in monolayer 1T-SnS₂", "what_changes": "the opening", "about": "These values are gathered from the members' own records, and the series may have further members that aren't given here. A pair of members is compared in the methods that have both. The methods disagree on it if two put it in opposite orders, each by more than any stated margin, and it's otherwise too close to tell if one is within that margin. Signs are counted likewise. A percentage is null where the mean size is within the margin. Agreement between methods doesn't show that they're right.", "quantities": [{"quantity": "the barrier for one neutral atom to pass through, from where it lands on the upper face (0 where it falls into the opening; a low one can hide a deep trap, as it leaves out the energy to get away), in eV", "methods_and_checks": ["Plane-wave PAW DFT in our DFT code, on a neutral, free-standing sheet. r²SCAN+rVV10 (in TaS₂ and NbS₂, rev-vdW-DF2) relaxed the minima and paths, which the learned potential PET-MAD-S 1.6 proposed, and the other functionals are single points at its structures. The barriers are unchecked, as we found no measured one for a metal's passage through a known opening. Against related measurements, mostly on supported sheets or bulk crystals, r²SCAN+rVV10 missed two of our marks. Taking a top under the free atom's energy plus 0.3 eV as passable, it gave 4 of 5 reported outcomes (3 of them inferred with DFT's help), but not the only one that was blocked, Au at bilayer silica. For K on graphene it gave a binding 46% (0.46 eV) stronger, and a height just over 7% lower, than those on graphite, against marks of 25% and 7%. It met our marks on 6 bond lengths in graphene's holes (1.2% off on average; 4 are EXAFS fits of N-doped carbon powders) and on adatoms' sites and magnetism (5 of 6 right, but not Co's site). The search can miss a lower path or minimum. A second one, with other random starts and twice the effort, moved 5 of 58 random cases' barriers by over 0.1 eV: one down by 0.4 eV (53%), and four up by 8 to 14%. Another learned potential led DFT to a barrier over 0.1 eV lower in 2 of 27 (by 4 to 5%), and to such a deeper minimum in 1 of 28 (by 7% of its binding). Cells about twice as large moved 10 barriers by 0.05 eV on average (1.5% of their mean, but 45% of the smallest), and their binding energies by up to 7%, though the cases that depend most on the k-mesh weren't among them. In 4 cases VASP, on the same structures, differed by up to 0.02 eV in the barrier (at most 8%) and up to 0.13 eV in the binding energy (29% of that one)."], "members": [{"member": "no defect", "r²SCAN+rVV10": 2.37, "HSE06+rVV10": 2.36, "rev-vdW-DF2": 2.23, "RPBE": 2.23}, {"member": "one S vacancy in the upper face", "r²SCAN+rVV10": 1.58, "HSE06+rVV10": 1.41, "rev-vdW-DF2": 1.61, "RPBE": 1.69}, {"member": "two S vacancies, one in each face and as close as they can be", "note": "In r²SCAN+rVV10 the opening holds the atom 1.1 eV more tightly than the perfect sheet does, so getting away costs more than passing.", "r²SCAN+rVV10": 0.88, "HSE06+rVV10": 0.69, "rev-vdW-DF2": 1.0, "RPBE": 0.94}], "agreement": {"margin": 0.1, "all methods": {"on_each_member's_sign": {"agree": 3, "disagree": 0}, "on_each_pair's_order": {"agree": 3, "disagree": 0}}, "HSE06+rVV10 against r²SCAN+rVV10": {"on_each_member's_sign": {"agree": 3, "disagree": 0}, "on_each_pair's_order": {"agree": 3, "disagree": 0}, "mean_difference": -0.123, "mean_absolute_difference_as_percent_of_the_mean_size": 7.7, "mean_absolute_difference_in_changes_between_members_as_percent_of_their_mean_size": 12.1}, "rev-vdW-DF2 against r²SCAN+rVV10": {"on_each_member's_sign": {"agree": 3, "disagree": 0}, "on_each_pair's_order": {"agree": 3, "disagree": 0}, "mean_difference": 0.00333, "mean_absolute_difference_as_percent_of_the_mean_size": 6.0, "mean_absolute_difference_in_changes_between_members_as_percent_of_their_mean_size": 17.4}, "RPBE against r²SCAN+rVV10": {"on_each_member's_sign": {"agree": 3, "disagree": 0}, "on_each_pair's_order": {"agree": 3, "disagree": 0}, "mean_difference": 0.01, "mean_absolute_difference_as_percent_of_the_mean_size": 6.4, "mean_absolute_difference_in_changes_between_members_as_percent_of_their_mean_size": 16.8}}}, {"quantity": "the atom's binding energy in the deepest minimum that was found at the opening with the sheet's atoms in their places, from the free atom (positive where it binds), in eV", "methods_and_checks": ["Plane-wave PAW DFT in our DFT code, on a neutral, free-standing sheet. r²SCAN+rVV10 (in TaS₂ and NbS₂, rev-vdW-DF2) relaxed the minima and paths, which the learned potential PET-MAD-S 1.6 proposed, and the other functionals are single points at its structures. The barriers are unchecked, as we found no measured one for a metal's passage through a known opening. Against related measurements, mostly on supported sheets or bulk crystals, r²SCAN+rVV10 missed two of our marks. Taking a top under the free atom's energy plus 0.3 eV as passable, it gave 4 of 5 reported outcomes (3 of them inferred with DFT's help), but not the only one that was blocked, Au at bilayer silica. For K on graphene it gave a binding 46% (0.46 eV) stronger, and a height just over 7% lower, than those on graphite, against marks of 25% and 7%. It met our marks on 6 bond lengths in graphene's holes (1.2% off on average; 4 are EXAFS fits of N-doped carbon powders) and on adatoms' sites and magnetism (5 of 6 right, but not Co's site). The search can miss a lower path or minimum. A second one, with other random starts and twice the effort, moved 5 of 58 random cases' barriers by over 0.1 eV: one down by 0.4 eV (53%), and four up by 8 to 14%. Another learned potential led DFT to a barrier over 0.1 eV lower in 2 of 27 (by 4 to 5%), and to such a deeper minimum in 1 of 28 (by 7% of its binding). Cells about twice as large moved 10 barriers by 0.05 eV on average (1.5% of their mean, but 45% of the smallest), and their binding energies by up to 7%, though the cases that depend most on the k-mesh weren't among them. In 4 cases VASP, on the same structures, differed by up to 0.02 eV in the barrier (at most 8%) and up to 0.13 eV in the binding energy (29% of that one)."], "members": [{"member": "no defect", "r²SCAN+rVV10": 1.89, "HSE06+rVV10": 1.67, "rev-vdW-DF2": 1.8, "RPBE": 0.86}, {"member": "one S vacancy in the upper face", "r²SCAN+rVV10": 3.31, "HSE06+rVV10": 2.86, "rev-vdW-DF2": 2.92, "RPBE": 2.03}, {"member": "two S vacancies, one in each face and as close as they can be", "r²SCAN+rVV10": 3.0, "HSE06+rVV10": 2.58, "rev-vdW-DF2": 2.67, "RPBE": 1.78}], "agreement": {"margin": 0.1, "all methods": {"on_each_member's_sign": {"agree": 3, "disagree": 0}, "on_each_pair's_order": {"agree": 3, "disagree": 0}}, "HSE06+rVV10 against r²SCAN+rVV10": {"on_each_member's_sign": {"agree": 3, "disagree": 0}, "on_each_pair's_order": {"agree": 3, "disagree": 0}, "mean_difference": -0.363, "mean_absolute_difference_as_percent_of_the_mean_size": 13.3, "mean_absolute_difference_in_changes_between_members_as_percent_of_their_mean_size": 16.2}, "rev-vdW-DF2 against r²SCAN+rVV10": {"on_each_member's_sign": {"agree": 3, "disagree": 0}, "on_each_pair's_order": {"agree": 3, "disagree": 0}, "mean_difference": -0.27, "mean_absolute_difference_as_percent_of_the_mean_size": 9.9, "mean_absolute_difference_in_changes_between_members_as_percent_of_their_mean_size": 21.1}, "RPBE against r²SCAN+rVV10": {"on_each_member's_sign": {"agree": 3, "disagree": 0}, "on_each_pair's_order": {"agree": 3, "disagree": 0}, "mean_difference": -1.18, "mean_absolute_difference_as_percent_of_the_mean_size": 43.0, "mean_absolute_difference_in_changes_between_members_as_percent_of_their_mean_size": 17.6}}}]}